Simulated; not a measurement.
{"formula": "La3Ir2Cu4", "space_group": "C2/m", "property": "optical response and colour of a metal", "method": {"name": "r²SCAN", "program": "dft", "known_error": "In our tests on 21 metals, its reflectance near 633 nm missed the measured one by 4 percentage points in the median, but by 19 to 28 in copper, TiN and AuAl₂, and in an earlier test by 38 in VN."}, "notes": ["The spectrum is that of independent particles, without local fields or spin–orbit coupling. The free electrons' damping isn't calculated, but taken as 0.1 eV. The transitions between bands are smeared by 0.1 eV, and their lifetimes, which would smooth peaks and dips, are left out.", "A reflectance is a flat surface's at normal incidence, and the colour is that of its mirror reflection in daylight. They and ε are means over polarisations. The film is free-standing and has that mean ε, and the sunlight is AM1.5G. The sphere is far smaller than the wavelength, and a value for a range is a mean over photon energy.", "r²SCAN puts the filled d bands of Cu too high, so any transitions from them begin too low, in a true metal by some tenths of an eV. r²SCAN misplaces the f levels of La, so the transitions from or to them are unreliable.", "The lowest plasmon is taken as the first energy at which ε₁ rises through zero with an ε₂ under 2, or under 5 if that zero is sharp. The strongest peak of energy loss can lie far higher. Over 8 eV ε₁ often grazes zero, so the plasmon can be many eV wide, and another zero could have counted. Its energy hasn't been tested against measurement."], "structure": {"cell": {"a": 11.066, "b": 4.217, "c": 8.417, "beta": 106.85}, "sites": [["La", "2a", 0, 0, 0], ["La", "4i", 0.3222, 0, 0.3466], ["Ir", "4i", 0.3894, 0, 0.7272], ["Cu", "4i", 0.0399, 0, 0.3813], ["Cu", "4i", 0.2753, 0, 0.9445]], "relaxed_in": "r²SCAN", "starting_structure": "a calculated one from the Alexandria database"}, "values": {"unscreened_plasma_energy_of_free_electrons_eV": 2.81, "least_unscreened_plasma_energy_over_polarisations_eV": 2.08, "polarisation_of_plasmon_and_onset": "in the direction in which the crystal conducts best", "lowest_plasmon_eV": 11.46, "interband_onset_eV": null, "reflectance_percent": {"450 nm": 54, "550 nm": 56, "633 nm": 55, "650 nm": 55}, "permittivity_at_633_nm": {"ε1": 3.6, "ε2": 25}, "interband_ε2": {"0.5 eV": 69, "0.75 eV": 42, "1 eV": 28, "1.25 eV": 20, "1.5 eV": 20, "2 eV": 24, "3 eV": 16, "5 eV": 6.0}, "colour_CIELAB": {"L*": 79, "a*": 0, "b*": 1, "C*": 1}, "sunlight_absorbed_by_an_opaque_piece_percent": 44, "daylight_through_a_10_nm_film_percent": 20, "width_of_hyperbolic_range_eV": 0.0, "absorption_of_a_small_sphere_in_water_um2_per_um3": {"400 to 700 nm": 13, "700 to 1350 nm": 5.4}, "mean_interband_ε2_from_800_to_2500_nm": 32}, "ground_state": {"method": "r²SCAN", "program": "dft", "energy_above_hull_meV_per_atom": 44, "magnetic_order": "none"}, "notes_on_the_results": {"notes": ["The free electrons' plasma energy is 2.81 eV (3.2 at 17° from a, 3.0 along b and 2.1 at 34° from c). The plasmon is given for light polarised in the direction in which the crystal conducts best. That polarisation's ε₁ first rises through zero at 1.30 eV, but with an ε₂ of 18 that is too damped to count as a plasmon. The lowest zero that is sharp, or has little loss, is the plasmon at 11.46 eV.", "Up to 8 eV, the mean ε₂ of the transitions between bands has a local peak of 25 at 1.9 eV. For light polarised in the direction in which the crystal conducts best, the ε₂ of the transitions between bands is already over 1 at 0.3 eV, the lowest energy that is looked at, so no onset is given. A clear window, in which it stays under 1 just above the plasmon, is looked for only where the plasmon lies under 5 eV.", "At 633 nm, depending on the polarisation, the reflectance runs from 51 to 57%, a contrast of 7 points by the unrounded values.", "The absorption of a small sphere of it in water has no strong, clear peak between 0.5 and 5 eV, but rises to 90 μm² per μm³ by 5 eV. The sphere's plasmon needs ε₁ near −3.5 and a small ε₂.", "From 1.97 eV to 3.06 eV, ε₁ is negative for one polarisation and positive for another, and that is the widest of several such stretches. But to count as hyperbolic it has to be larger in size than ε₂ in both, and no such range is 0.05 eV wide. Within that stretch it comes nearest at 2.23 eV, where ε is −5.4 + 22i at 27° from c and 4.9 + 20i at 44° from a."]}, "run_times": {"this_property": ["r²SCAN single point with independent-particle optics (9 atoms, 375 k-points, 173 bands, k·p interpolation between the k-points): 75 s on 16 vCPUs (AMD EPYC)."]}}